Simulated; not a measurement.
{"formula": "NbO(AsO4)", "space_group": "P4/n", "property": "point defect", "of": {"defect": "Nb on As's site"}, "method": {"name": "HSE06 supercell at one k-point, with the atoms held where r²SCAN left them after a search in PBEsol, and corrected for its size", "program": "VASP 6.6.1, with our DFT code for the band gap and the permittivities, and pydefect 0.10.1 for the correction"}, "notes": ["Charges from +4 to −2 were calculated, in a supercell of 84 atoms whose images lie 10.1 Å apart. There, at one mean-value k-point, away from Γ, VASP relaxed 24 defect structures with PBEsol, and then, with r²SCAN, the best at each charge that the defect held. A relaxation stops, often at its first step in the second functional, once it is predicted to gain under 4 meV more in the first or 8 meV in the second, and that gain is counted. One that runs out of steps may have up to 50 meV left. The size correction (after Kumagai and Oba) uses a static permittivity of 7.8 to 16.2 by axis.", "VASP then ran HSE06 on four of the defect's structures and on the perfect cell, with the atoms held. Those are the states that were stable in r²SCAN or might become so, with any other spin that lay lowest in PBEsol but that neither of the two could hold, and the hybrid hasn't tested any other charge. The valence-band top is the perfect cell's highest level, moved by r²SCAN's step from its k-point to the true top, and the gap of 4.8 eV is HSE06's by our DFT code.", "Where Nb has a partly filled d or f shell, its levels are less sure, since its structures and spins come from semilocal functionals, and a hybrid too can misplace such a shell.", "An electron that might trap itself beside it wasn't sought. Only the nearest neighbours are listed, so longer bonds may be left out.", "In such a compound of Nb, HSE06's gap may be too wide as well as too narrow, and the levels' depths err with it.", "The remaining notes are on the crystal's structure and ground state.", "In a wide-gap oxide of Ti, V, Nb, Ta, Mo or W, the gap in r²SCAN is typically 0 to 15% below the measured edge of absorption, by our tests."], "caution": "Some of these results are doubtful; see the notes after them.", "structure": {"origin_choice": 2, "cell": {"a": 6.569, "c": 4.083}, "sites": [["Nb", "2c", 0.25, 0.25, 0.2932], ["As", "2a", 0.25, 0.75, 0], ["O", "2c", 0.25, 0.25, 0.7257], ["O", "8g", 0.0464, 0.6974, 0.7675]], "relaxed_in": "r²SCAN", "starting_structure": "a calculated one, made by putting other elements into a structure from the Materials Project or the Crystallography Open Database and relaxing it with the learned potential PET-OMat"}, "values": {"host_band_gap_eV": 4.83, "stable_charges": null, "transition_levels": [{"charges": "+3/0", "above_valence_band_eV": null, "below_conduction_band_eV": null}]}, "ground_state": {"method": "r²SCAN", "program": "our DFT code", "energy_above_hull_meV_per_atom": 0, "magnetic_order": "none"}, "notes_on_the_results": {"notes": ["The study in r²SCAN has these doubts. The closed shell at a charge of +2 came out unstable beside a stable open one, from whose structure it wasn't started. So a lower form or spin of it may have been missed, and its energy and levels aren't settled. The hybrid ran only on its structures, so a level beside a charge of +2 isn't settled here either.", "As the Fermi level rises through the gap, the defect's charge seems to go from +3 to 0. (+3/0) isn't settled, and came out 1.14 eV above the valence-band top and 3.69 eV below the conduction-band bottom. It takes more than one electron at once (negative U), and there the charge +2 lies 0.20 eV higher and +1 lies 0.47 eV higher. No negative state was found to be stable in the gap.", "Counting from the valence-band top, the study from r²SCAN's energies, in the same gap, has (+3/0) at 1.11 eV. Not all of that study's levels are settled.", "At a charge of 0, it has 4 O at 1.85 Å, where As had 4 O at 1.68 Å. At a charge of +3, with one unpaired electron and 92% of the atoms' spin on two O, it has 4 O at 1.82 to 2.14 Å, where As had 4 O at 1.68 Å (of which 1 O is now 2.24 Å away), and lies 1.4 Å off the site, and one O atom has moved 1.3 Å off its site, and two O have formed a bond of 1.34 Å.", "At a charge of +1, HSE06 leaves a force of 1.6 eV/Å, net of any in the perfect cell, on an atom of a localised state that misses being stable by 0.47 eV, so that state might gain up to some tenths of an eV by relaxing."], "on_the_method": {"known_error": "This sort of defect wasn't checked systematically, but donors' levels deeper than 0.1 eV were 0.3 eV from measured ones on average, and anion vacancies' 0.5 eV."}}, "run_times": {"this_property": ["Our DFT code, r²SCAN single point (14 atoms, 48 k-points): 6 s on 4 vCPUs (AMD EPYC).", "Our DFT code, HSE06 single point with band energies (14 atoms, 45 k-points, bands at 2 k-points): 24 s on 16 vCPUs (Intel Xeon).", "Our DFT code, r²SCAN single point with band energies (14 atoms, 128 k-points, bands at 4 k-points): 11 s on 4 vCPUs (Intel Xeon).", "Our DFT code, r²SCAN DFPT Γ-point phonons, permittivity and Born charges with their ground state (14 atoms, 48 k-points, further k-points of its own for the field's response): 87 s on 4 vCPUs (AMD EPYC).", "pydefect, finite-size charge corrections, 29 runs: 2 to 4 s each on 4 vCPUs, summing to 70 s.", "Its runs, timed or not, include those on the perfect crystal, and the semilocal search for the defect's structures."]}}